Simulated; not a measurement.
{"material": "YH₂ on β-Ga₂O₃(001)", "family": "contacts to zinc oxide and gallium oxide", "design": {"semiconductor": "beta-Ga2O3", "face": "(001)", "contact": "YH2"}, "name": "YH₂ on β-Ga₂O₃(001)", "semiconductor": "beta-Ga2O3", "semiconductor_face": "(001)", "contact": "YH2", "contact_structure": "relaxed from COD 9009050", "contact_space_group": "Fm-3m", "spin": "none, so any magnetic order is left out", "terminating_element": null, "segregated_element": null, "method": "Periodic cells of alternating semiconductor and contact, each with two interfaces and its own orientation of the contact, which takes the strain. The learned potential PET-MAD chose each cell's endings and arrangement. The DFT code then relaxed all but the semiconductor's middle in r²SCAN (PAW, 480 eV). A barrier joins r²SCAN's Fermi level to the bulk's HSE06 band edges through the electrostatic potential in that middle. It and the interface energy are means of the cell's two interfaces. The interface energy is against the bulk semiconductor and the strained contact, whose strain energy is the learned potential's, at the chemical potentials given, which are in the middle of any range that is left free, and against the pure element for any added atoms. That with no reservoir has each cell at the potentials that favour it least, of those that the two crystals allow. A relaxation has settled once its forces are under 0.12 eV/Å and the next step promises under 0.03 eV, or once they are under 0.35 eV/Å and two steps have gained under 0.03 eV.", "check_against_measurements": {"summary": "This method failed its comparison with measurements on such contacts. Against published electron barriers of 28 contacts on ZnO and β-Ga₂O₃, it was 0.57 eV off (root mean square), and 0.28 eV too low on average. The difference between two contacts was 0.75 eV off, which is worse than the 0.25 eV of predicting none, as it makes barriers vary with the metal far more than measured ones do. Compounds and interface energies are unchecked. That comparison came before the search was made to favour stoichiometric faces, and a rerun of most of its cases was still worse than predicting none. The calculated gaps of ZnO and β-Ga₂O₃ are only 2.50 and 4.19 eV, against a measured 3.35 (as quoted in Allen's thesis, University of Canterbury, 2008) and 4.88 (as quoted by Mock et al., Physical Review B 96, 245205, 2017), so hole barriers are probably too low. So these values are this method's, and aren't known to be a real contact's.", "properties": {}}, "notes": ["every interface is clean and at 0 K; the search lets the outer 3 to 4 Å of each crystal mix, which for a reactive metal can take up most or all of the contact, as that may be only 11 Å thick", "the search is short and can miss the lowest arrangement, and the barriers have no image lowering or band bending", "the k-mesh is shifted to leave out the zone's centre, so states at a band's very edge aren't sampled; a negative barrier means that the Fermi level lies in the band, and its size is rough", "in choosing the cells, any more or less O than a stoichiometric face has was priced at whichever end of the semiconductor's range of chemical potentials favours it least"], "caution": "Some of these results are doubtful; see the notes after them.", "electron_barrier_eV": -0.09, "hole_barrier_eV": 4.28, "hse06_band_gap_eV": 4.19, "interface_energy_J_per_m2": -4.31, "interface_energy_with_no_reservoir_J_per_m2": -1.01, "values_are": "means over the cells", "cells_without_a_result": 0, "barrier_standard_error_eV": 0.36, "barrier_standard_error_is": "from the difference between a cell's two interfaces", "chemical_potentials_against_the_elements_eV": {"Ga": -2.61, "O": -1.74, "Y": -1.22, "H": -0.61}, "cells": [{"contact_face": "(110)", "contact_strains_percent": [4.2, -6.6], "area_angstrom2": 37.2, "formula": "H24Ga32O54Y16", "electron_barrier_eV": -0.09, "hole_barrier_eV": 4.28, "interface_energy_J_per_m2": -4.31, "rough_electron_barriers_at_the_semiconductors_upper_and_lower_faces_from_the_field_in_its_middle_eV": [0.27, -0.45], "k_mesh": [4, 4, 1], "largest_force_eV_per_angstrom": 0.105, "relaxation_settled": true, "thickest_mixed_layer_angstrom": 2.1, "contact_atoms": 40, "contact_atoms_over_3.6_angstrom_from_the_semiconductors": 14, "structure_from_the_learned_potential": {"lattice_angstrom": [[-6.077, 0.0, 0.0], [1.519, -6.128, 0.0], [1.067, 0.606, 38.259]], "species": ["H", "H", "H", "Y", "Y", "H", "H", "O", "H", "H", "O", "Y", "Y", "O", "Y", "O", "Ga", "O", "O", "Ga", "O", "Ga", "Ga", "O", "O", "O", "O", "Ga", "Ga", "O", "O", "Ga", "Ga", "O", "O", "O", "O", "Ga", "Ga", "O", "O", "Ga", "Ga", "O", "O", "O", "O", "Ga", "Ga", "O", "O", "Ga", "Ga", "O", "O", "O", "O", "Ga", "Ga", "O", "O", "Ga", "Ga", "O", "O", "O", "O", "Ga", "Ga", "O", "O", "Ga", "Ga", "O", "O", "O", "O", "Ga", "Ga", "O", "O", "Ga", "Ga", "O", "O", "O", "O", "Ga", "Ga", "Ga", "Ga", "O", "O", "O", "Y", "Y", "O", "Y", "O", "O", "O", "Y", "Y", "H", "H", "H", "H", "H", "Y", "Y", "H", "H", "H", "H", "Y", "Y", "H", "H", "H", "H", "Y", "Y", "H", "H", "H", "H"], "cartesian_positions_angstrom": [[-2.74, -3.338, -16.418], [0.13, -5.766, -15.518], [-3.838, -0.185, -15.35], [-4.074, -4.676, -15.208], [-1.846, -1.767, -15.128], [0.266, -1.135, -15.054], [-0.489, -3.616, -15.093], [-3.584, -2.809, -14.089], [-2.129, -4.982, -13.287], [-2.383, -0.715, -13.284], [-4.48, -5.42, -13.183], [-4.59, -1.061, -13.015], [-0.29, -4.961, -12.342], [0.415, -2.747, -12.083], [-3.354, -3.969, -11.869], [-2.915, -6.063, -10.836], [-2.83, -1.556, -10.706], [-1.519, -0.155, -10.651], [-1.4, -3.933, -10.418], [0.111, -2.83, -10.208], [-4.604, -4.061, -10.085], [-4.539, -5.816, -9.497], [-1.53, -5.485, -9.306], [0.065, -1.525, -8.904], [-3.021, -1.326, -8.8], [0.029, -5.49, -8.11], [-3.067, -5.495, -8.129], [-4.528, -1.308, -7.433], [-1.545, -1.303, -7.428], [-1.513, -3.245, -7.298], [-4.553, -3.2, -7.197], [-3.046, -4.151, -6.803], [0.016, -4.154, -6.785], [-0.005, -0.982, -6.314], [-3.035, -0.944, -6.269], [-3.036, -4.638, -5.06], [-0.002, -4.642, -5.049], [0.0, -1.377, -4.484], [-3.038, -1.377, -4.484], [-4.557, -2.371, -4.196], [-1.519, -2.371, -4.196], [-4.557, -4.28, -3.866], [-1.519, -4.28, -3.866], [0.0, -0.043, -3.178], [-3.038, -0.043, -3.178], [-3.038, -4.115, -2.462], [0.0, -4.115, -2.462], [-3.038, -6.005, -1.775], [0.0, -6.005, -1.775], [-4.557, -1.787, -1.445], [-1.519, -1.787, -1.445], [-3.038, -2.78, -1.156], [0.0, -2.78, -1.156], [-4.557, -5.652, -0.616], [-1.519, -5.652, -0.616], [-3.038, -3.248, 0.616], [0.0, -3.248, 0.616], [-4.557, -6.119, 1.156], [-1.519, -6.119, 1.156], [-4.557, -0.985, 1.445], [-1.519, -0.985, 1.445], [-4.557, -2.894, 1.775], [-1.519, -2.894, 1.775], [-4.557, -4.785, 2.462], [-1.519, -4.785, 2.462], [-3.038, -2.729, 3.178], [0.0, -2.729, 3.178], [-3.038, -4.619, 3.866], [0.0, -4.619, 3.866], [-4.557, -0.401, 4.196], [-1.519, -0.401, 4.196], [-3.038, -1.394, 4.484], [0.0, -1.394, 4.484], [-4.558, -4.198, 5.009], [-1.518, -4.241, 5.042], [-3.027, -1.878, 6.262], [-0.005, -1.842, 6.323], [-4.565, -4.649, 6.748], [-1.519, -4.72, 6.789], [-3.072, -5.639, 7.115], [0.029, -5.622, 7.124], [-1.538, -1.376, 7.452], [-4.506, -1.426, 7.452], [-4.573, -3.426, 8.203], [-1.593, -3.577, 8.296], [-2.986, -1.12, 8.654], [-0.0, -1.324, 8.865], [-0.044, -3.16, 9.276], [-3.136, -4.222, 9.48], [-5.568, -0.134, 10.464], [-3.433, -1.186, 10.429], [-3.017, -2.971, 10.854], [-0.144, -3.584, 11.006], [-2.365, -0.618, 11.973], [-1.528, -2.605, 12.444], [0.356, -5.031, 12.522], [-1.757, -4.625, 13.506], [-4.155, -0.6, 13.362], [0.33, -2.146, 13.648], [-4.468, -5.472, 14.277], [-2.532, -1.946, 14.47], [-2.955, -4.034, 15.348], [-0.576, -1.29, 15.381], [-0.875, -3.503, 15.775], [-2.81, -6.385, 15.641], [-4.668, -2.761, 16.214], [-4.019, -4.98, 17.348], [-2.434, -2.839, 17.391], [-3.744, -1.104, 17.498], [0.09, -4.07, 17.53], [-4.657, -2.748, 18.693], [-1.648, -0.249, 17.353], [0.137, -1.706, 17.448], [-1.897, -5.006, 17.53], [-3.031, -4.095, 19.184], [-0.671, -1.035, 19.329], [-4.647, -0.262, 19.374], [-0.896, -3.325, 19.375], [0.958, -4.947, 19.479], [-2.743, -1.746, 19.459], [-3.692, -0.982, 21.294], [0.005, -4.125, 21.331], [-3.962, -3.297, 21.17], [-1.621, -0.288, 21.16], [0.308, -1.741, 21.161], [-2.143, -4.909, 21.057]]}, "structure_relaxed_in_r2scan": {"lattice_angstrom": [[-6.077, 0.0, 0.0], [1.519, -6.128, 0.0], [1.086, 0.596, 38.198]], "species": ["H", "H", "H", "Y", "Y", "H", "H", "O", "H", "H", "O", "Y", "Y", "O", "Y", "O", "Ga", "O", "O", "Ga", "O", "Ga", "Ga", "O", "O", "O", "O", "Ga", "Ga", "O", "O", "Ga", "Ga", "O", "O", "O", "O", "Ga", "Ga", "O", "O", "Ga", "Ga", "O", "O", "O", "O", "Ga", "Ga", "O", "O", "Ga", "Ga", "O", "O", "O", "O", "Ga", "Ga", "O", "O", "Ga", "Ga", "O", "O", "O", "O", "Ga", "Ga", "O", "O", "Ga", "Ga", "O", "O", "O", "O", "Ga", "Ga", "O", "O", "Ga", "Ga", "O", "O", "O", "O", "Ga", "Ga", "Ga", "Ga", "O", "O", "O", "Y", "Y", "O", "Y", "O", "O", "O", "Y", "Y", "H", "H", "H", "H", "H", "Y", "Y", "H", "H", "H", "H", "Y", "Y", "H", "H", "H", "H", "Y", "Y", "H", "H", "H", "H"], "cartesian_positions_angstrom": [[-2.588, -3.506, -16.266], [0.15, -5.808, -15.408], [-3.842, -0.177, -15.25], [-4.058, -4.669, -15.19], [-1.815, -1.828, -15.13], [0.29, -1.26, -15.001], [-0.488, -3.704, -14.843], [-3.508, -2.855, -13.999], [-2.171, -5.05, -13.255], [-2.373, -0.734, -13.269], [-4.473, -5.447, -13.149], [-4.56, -1.074, -13.101], [-0.302, -4.923, -12.462], [0.429, -2.739, -12.081], [-3.361, -3.971, -11.88], [-2.925, -6.068, -10.765], [-2.863, -1.544, -10.676], [-1.582, -0.098, -10.65], [-1.423, -3.88, -10.422], [0.112, -2.819, -10.231], [-4.595, -4.036, -10.063], [-4.547, -5.812, -9.54], [-1.54, -5.454, -9.343], [0.043, -1.518, -8.899], [-3.026, -1.338, -8.774], [0.016, -5.478, -8.105], [-3.064, -5.485, -8.116], [-4.529, -1.287, -7.443], [-1.549, -1.285, -7.438], [-1.515, -3.223, -7.241], [-4.557, -3.179, -7.145], [-3.049, -4.147, -6.81], [0.013, -4.152, -6.789], [-0.007, -0.964, -6.3], [-3.037, -0.928, -6.253], [-3.037, -4.62, -5.042], [-0.001, -4.625, -5.03], [0.0, -1.377, -4.484], [-3.038, -1.377, -4.484], [-4.557, -2.371, -4.196], [-1.519, -2.371, -4.196], [-4.557, -4.28, -3.866], [-1.519, -4.28, -3.866], [0.0, -0.043, -3.178], [-3.038, -0.043, -3.178], [-3.038, -4.115, -2.462], [0.0, -4.115, -2.462], [-3.038, -6.005, -1.775], [0.0, -6.005, -1.775], [-4.557, -1.787, -1.445], [-1.519, -1.787, -1.445], [-3.038, -2.78, -1.156], [0.0, -2.78, -1.156], [-4.557, -5.652, -0.616], [-1.519, -5.652, -0.616], [-3.038, -3.248, 0.616], [0.0, -3.248, 0.616], [-4.557, -6.119, 1.156], [-1.519, -6.119, 1.156], [-4.557, -0.985, 1.445], [-1.519, -0.985, 1.445], [-4.557, -2.894, 1.775], [-1.519, -2.894, 1.775], [-4.557, -4.785, 2.462], [-1.519, -4.785, 2.462], [-3.038, -2.729, 3.178], [0.0, -2.729, 3.178], [-3.038, -4.619, 3.866], [0.0, -4.619, 3.866], [-4.557, -0.401, 4.196], [-1.519, -0.401, 4.196], [-3.038, -1.394, 4.484], [0.0, -1.394, 4.484], [-4.559, -4.226, 4.995], [-1.514, -4.264, 5.021], [-3.025, -1.9, 6.237], [0.002, -1.851, 6.29], [-4.557, -4.673, 6.757], [-1.508, -4.732, 6.793], [-3.057, -5.665, 7.05], [0.034, -5.657, 7.086], [-1.534, -1.424, 7.462], [-4.499, -1.441, 7.45], [-4.565, -3.43, 8.176], [-1.561, -3.525, 8.231], [-2.986, -1.125, 8.634], [0.012, -1.33, 8.825], [-0.025, -3.169, 9.268], [-3.117, -4.215, 9.519], [-5.654, -0.122, 10.468], [-3.463, -1.096, 10.429], [-3.042, -2.902, 10.821], [-0.19, -3.571, 10.988], [-2.406, -0.58, 12.018], [-1.562, -2.558, 12.44], [0.294, -4.966, 12.599], [-1.825, -4.592, 13.497], [-4.165, -0.603, 13.432], [0.336, -2.182, 13.596], [-4.513, -5.486, 14.287], [-2.528, -1.914, 14.495], [-2.976, -4.019, 15.386], [-0.551, -1.333, 15.398], [-0.875, -3.525, 15.746], [-2.826, -6.398, 15.637], [-4.698, -2.74, 16.157], [-4.058, -4.901, 17.307], [-2.4, -2.809, 17.352], [-3.739, -1.095, 17.478], [0.06, -4.04, 17.554], [-4.605, -2.761, 18.693], [-1.648, -0.233, 17.251], [0.126, -1.697, 17.47], [-1.937, -4.974, 17.4], [-2.989, -4.14, 19.173], [-0.727, -1.0, 19.345], [-4.689, -0.267, 19.282], [-0.868, -3.303, 19.369], [0.99, -4.919, 19.418], [-2.745, -1.831, 19.443], [-3.744, -0.919, 21.15], [0.082, -4.229, 21.321], [-3.922, -3.253, 21.186], [-1.605, -0.38, 21.235], [0.307, -1.822, 21.143], [-2.125, -4.879, 21.102]]}}], "notes_on_the_results": {"notes": ["in cell 1 one or more of the contact's atoms have at least four O neighbours, as in their oxide, which the mixed layer's thickness can miss; the barrier is that of this reacted interface", "in cell 1 the two interfaces together hold much more O than the semiconductor's formula gives, as the search could add and remove atoms; a real contact with less O to draw on could have another barrier", "at electron barriers under 0.31 eV the Fermi level is inside r²SCAN's own conduction band, whose electrons may hold the barrier up", "in its cell the two crystals have mixed, so the interface isn't abrupt: the barrier there is that of the mixed layer found, and not of the contact's own crystal and face, and the interface energy includes the heat of that reaction, as far as this thin cell and short search let it go", "the search could add or remove atoms at the chemical potentials given, as if from a reservoir, and the interface energy includes what that gained; had the two crystals been their only source, with pure elements left over, the same cells would give −1.01 J/m², or less if those elements reacted in turn", "the valence edge is the highest level on the k-mesh, without spin–orbit coupling, so the gap and the hole barrier may be a little over this method's converged values"]}, "run_times": ["structure search with the learned potential PET-MAD, 3 runs (126 to 267 atoms): 978 to 1,903 s each on 16 vCPUs (AMD EPYC).", "r²SCAN relaxation (126 atoms): 233 s on 16 vCPUs (Intel Xeon).", "r²SCAN single point (126 atoms): 212 s on 16 vCPUs (Intel Xeon)."]}